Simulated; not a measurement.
{"formula": "KLi6IrO6", "space_group": "R-3m", "property": "a calculation that gave no result", "of": {"calculation": "the phonons' Boltzmann equation", "settings": {"functional": "r2SCAN", "temperature": 300, "grain": 100}}, "method": {"name": "the phonons' Boltzmann equation, for the crystal as relaxed in r²SCAN", "program": "dft"}, "notes": ["The remaining notes are on the crystal's structure and ground state.", "The magnetic orders were compared without spin–orbit coupling, which is strong on Ir, and can change which is lowest.", "r²SCAN can choose the wrong magnetic order, or give one to a crystal that really has none."], "caution": "Some of these results are doubtful; see the notes after them.", "structure": {"cell": {"a": 8.161, "c": 7.107}, "sites": [["K", "3a", 0, 0, 0], ["Li", "18g", 0.3393, 0, 0.5], ["Ir", "3b", 0, 0, 0.5], ["O", "18h", 0.1177, 0.8823, 0.6565]], "relaxed_in": "r²SCAN", "starting_structure": "a calculated one from the Materials Project"}, "ground_state": {"method": "r²SCAN", "program": "dft", "energy_above_hull_meV_per_atom": 0, "magnetic_order": "antiferromagnetic"}, "notes_on_the_results": {"notes": ["Those differ slightly, which adds to the error of any difference between the runs, and can by itself fail a check.", "The conductivity isn't settled, since the fitted force constants miss the cubic forces by 41.4%, where the limit is 25%. That is a failure of the fit, which in a magnet or a metal can come of the electrons changing their state as the atoms move.", "The remaining notes are on the crystal's structure and ground state.", "A distortion to a lower symmetry strains the crystal by up to 1.4% and shifts atoms by up to 0.03 Å, which is averaged out in the structure that is given.", "Without a U, the gap in r²SCAN of a compound with moments on an open d shell can be several times too narrow.", "By the formula's charges, its Ir has four 5d electrons, and in an octahedron spin–orbit coupling usually leaves such an ion with no moment (J = 0). So the real crystal may well have no moments on Ir, and no order of them. In our tests K₂OsBr₆ and Ba₂YIrO₆ kept their moments even with the coupling, though both are really non-magnetic (Warzanowski et al., doi:10.1103/PhysRevB.108.125120, 2023; and Hammerath et al., arXiv:1707.06027, 2017)."]}, "run_times": {"this_calculation": ["Drawing of randomly displaced supercells: 2 s on 4 vCPUs (AMD EPYC).", "r²SCAN single point, 49 runs (spin-polarised): from 1.7 min (84 atoms, 24 k-points) to 15 min (140 atoms, 48 k-points) on 16 vCPUs (AMD EPYC), summing to 3.2 h.", "r²SCAN single point (112 atoms, 3×3×3 k-mesh, spin-polarised): 45 min on 32 vCPUs (Intel Xeon).", "PBEsol+U single point, 2 runs (28 atoms, 40 k-points, spin-polarised): 17 to 19 s each on 4 vCPUs (AMD EPYC).", "PBEsol+U single point, 2 runs (28 atoms, spin-polarised): 17 s (144 k-points) and 20 s (160 k-points) on 16 vCPUs (AMD EPYC).", "PBEsol+U search for the lowest filling of the orbitals (28 atoms, 12 k-points, spin-polarised, light settings): 49 s on 4 vCPUs (AMD EPYC).", "PBEsol+U relaxation (28 atoms, 72 k-points, spin-polarised, 7 steps): 21 s on 16 vCPUs (AMD EPYC).", "PBEsol+U single point with band energies, 3 runs (28 atoms, 144 k-points, spin-polarised): from 15 s (bands at 10 k-points) to 33 s (bands at 160 k-points) on 16 vCPUs (AMD EPYC), summing to 66 s.", "PBEsol+U DFPT permittivity and Born charges with their ground state (28 atoms, 144 k-points, further k-points of its own for the field's response, spin-polarised): 87 s on 16 vCPUs (AMD EPYC).", "phono3py, harmonic phonons, after a fit of force constants to given forces (14 atoms, 525 q-points): 40 s on 16 vCPUs (Intel Xeon).", "Together these used 76 vCPU-hours."]}}